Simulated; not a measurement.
{"formula": "BiRuO4", "space_group": "Cmcm", "property": "orbital make-up of the electronic states", "method": {"name": "r²SCAN, with Löwdin's projections of the states", "program": "our DFT code", "known_error": "In our tests on 61 crystals, our DFT code and VASP agreed within 0.05 eV on a centre and 1 point on a share nine times in ten, but another choice of orbitals often changes a share by 10 to 60% of itself, and typically moves a centre by 0.1 eV, or by 0.3 for an early metal's d and 0.7 for a metal's p."}, "notes": ["Our DFT code projects the states on free atoms' orbitals, made orthogonal by Löwdin's method, and our own script averages over energy, so counts and shares are approximate.", "A shell's centre is the mean energy of the middle 80% of its filled states, over all its element's atoms, and its marks are the means around their 10% and 90% points. Its count includes its share of the bonds, so a formally empty shell has one too.", "What a shell has below the lowest energy that is counted, as in the 2s bands of N, O and F, is left out, so its count can be short.", "Energies are from the valence-band top, and states are counted down to −12 eV, or −17 for Bi 6s. A shell may have gaps between its marks, so its centre is a mean and needn't be a level. Weight in a distant band can pull a mark far out, and the centre too.", "The shares of the highest filled and the lowest empty state are means over any states that are degenerate with them. Those within 0.3 eV can differ, since a flatter band nearby can outweigh that state.", "The rest of the states lies in shells that aren't named, such as most elements' outer s, or in no orbital, as between the atoms. Most metals' empty p shells aren't projected on, so their neighbours' counts and shares take in part of that weight.", "These states are calculated without spin–orbit coupling, which would split Bi 6p.", "The remaining notes are on the crystal's structure and ground state.", "The ground state's two gaps alone don't show whether spin–orbit coupling has inverted the bands.", "The magnetic orders were compared without spin–orbit coupling, which is strong on Ru, and can change which is lowest.", "r²SCAN can choose the wrong magnetic order, or give one to a crystal that really has none."], "caution": "The crystal's structure or ground state is in some doubt; see the notes after the results.", "structure": {"cell": {"a": 3.853, "b": 14.692, "c": 5.498}, "sites": [["Bi", "4c", 0, 0.3149, 0.25], ["Ru", "4c", 0, 0.0854, 0.25], ["O", "4a", 0, 0, 0], ["O", "4c", 0, 0.5949, 0.25], ["O", "8f", 0, 0.188, 0.0145]], "relaxed_in": "r²SCAN", "starting_structure": "a calculated one from the Open Quantum Materials Database"}, "values": {"filled_shells": {"Bi 6s": {"electrons_per_atom": 1.8, "centre_eV": -9.03, "lower_mark_eV": -10.9, "upper_mark_eV": -2.1}, "Bi 6p": {"electrons_per_atom": 1.3, "centre_eV": -4.29, "lower_mark_eV": -6.7, "upper_mark_eV": -1.5}, "Ru 4d": {"electrons_per_atom": 5.6, "centre_eV": -4.66, "lower_mark_eV": -7.5, "upper_mark_eV": -0.7}, "O 2p": {"electrons_per_atom": 4.9, "centre_eV": -3.74, "lower_mark_eV": -6.9, "upper_mark_eV": -1.2}}, "shares_within_0.3_eV_of_the_valence_band_top_percent": {"O 2p": 59, "Ru 4d": 36, "Bi 6p": 1, "Bi 6s": 1, "the rest": 2}, "shares_within_0.3_eV_of_the_conduction_band_bottom_percent": {"Ru 4d": 58, "O 2p": 35, "Bi 6p": 5, "the rest": 3}, "shares_of_the_highest_filled_state_percent": {"O 2p": 61, "Ru 4d": 36, "Bi 6p": 1, "the rest": 2}, "shares_of_the_lowest_empty_state_percent": {"Ru 4d": 60, "O 2p": 31, "Bi 6p": 5, "the rest": 4}}, "ground_state": {"method": "r²SCAN", "program": "our DFT code", "energy_above_hull_meV_per_atom": 16, "magnetic_order": "antiferromagnetic"}, "notes_on_the_results": {"notes": ["The remaining notes are on the crystal's structure and ground state.", "The crystal lies 16 meV per atom above another structure of this formula, one from Alexandria in space group P2_1/c.", "Without a U, the gap in r²SCAN of a compound with moments on an open d shell can be several times too narrow."]}, "run_times": {"this_property": ["Our DFT code, r²SCAN single point with density of states (24 atoms, 96 k-points, 640-point k-mesh for the density of states, spin-polarised): 53 s on 16 vCPUs (AMD EPYC)."]}}